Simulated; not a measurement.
{"formula": "La2RhPdZn", "space_group": "P2_1/m", "property": "relaxed structure and formation energy", "method": {"name": "r²SCAN", "program": "dft", "known_error": "On alloys and other crystals with few anions or none in our tests, it missed measured formation enthalpies by 0.05 eV per atom and volumes by 1.5% on average. Its competing phases and elements may have used any of our builds. Put on one zero, their energies agreed within 0.13 meV per atom in nine of ten, but about one magnetic run in fifty ended in another state."}, "notes": ["A learned potential took the relaxation's first steps, and DFT finished it. No distortion of lower symmetry was looked for, except any that an order of spins or orbitals brings, so the crystal may be unstable against one.", "The hull is built from a list of measured and predicted phases of these elements, in the same method. Most of those were relaxed by a learned potential and then loosely by DFT, which in a few left the potential's cell as it was.", "In our tests the cohesive energies of 22 transition metals missed by 0.4 eV per atom on average, and a compound carries its elements' errors in proportion.", "The states at the Fermi level are averaged over about 0.1 eV.", "A label such as La1 counts that element's sites, in the structure's order.", "Our list of phases has no other structure of this formula, so none was compared."], "structure": {"cell": {"a": 7.43, "b": 4.146, "c": 8.046, "beta": 110.89}, "sites": [["La", "2e", 0.0374, 0.25, 0.2115], ["La", "2e", 0.6297, 0.25, 0.3615], ["Rh", "2e", 0.1083, 0.25, 0.6244], ["Pd", "2e", 0.6747, 0.25, 0.8441], ["Zn", "2e", 0.3512, 0.25, 0.9478]], "relaxed_in": "r²SCAN", "before_relaxation": {"source": "a calculated one from the Alexandria database", "space_group": "P2_1/m", "cell": {"a": 7.453, "b": 4.208, "c": 7.942, "beta": 110.36}, "sites": [["La", "2e", 0.039, 0.25, 0.21], ["La", "2e", 0.6318, 0.25, 0.3673], ["Rh", "2e", 0.1052, 0.25, 0.6226], ["Pd", "2e", 0.6716, 0.25, 0.8337], ["Zn", "2e", 0.351, 0.25, 0.9492]]}}, "values": {"formation_energy_eV_per_atom": -0.718, "energy_above_hull_meV_per_atom": 44, "cohesive_energy_eV_per_atom": 4.49, "band_gap_eV": 0.0, "states_at_fermi_level_per_eV_per_atom": 0.6, "unenhanced_sommerfeld_coefficient_mJ_per_K2_per_mol_of_atoms": 1.42, "density_g_per_cm3": 7.92, "volume_Å3_per_atom": 23.15, "magnetic_order": "none", "dimensions_of_bonding": 3, "is_polar": false, "nearest_neighbours_Å": {"Rh–Zn": 2.58, "Pd–Zn": 2.71, "La–Rh": 2.82}, "neighbours": {"La1": "3 Rh (2 at 2.87 and 1 at 3.17 Å), 3 Pd (2 at 3.12 and 1 at 3.21 Å), 3 Zn (2 at 3.41 and 1 at 3.67 Å) and 8 La at 3.64 to 4.15 Å", "La2": "3 Rh (2 at 2.82 and 1 at 3.43 Å), 2 Pd at 3.08 Å, 3 Zn (1 at 3.23 and 2 at 3.28 Å) and 8 La at 3.64 to 4.15 Å [1 more Pd at 3.78 Å]", "Rh": "1 Zn at 2.58 Å, 6 La at 2.82 to 3.43 Å and 2 Rh at 2.93 Å", "Pd": "3 Zn (2 at 2.71 and 1 at 2.81 Å) and 5 La (2 at 3.08, 2 at 3.12 and 1 at 3.21 Å)", "Zn": "1 Rh at 2.58 Å, 3 Pd (2 at 2.71 and 1 at 2.81 Å), 2 Zn at 2.93 Å and 5 La (1 at 3.23, 2 at 3.28 and 2 at 3.41 Å)"}, "shortest_distances_of_other_pairs_Å": {"Rh–Pd": 3.94}, "lowest_mixture_of_other_formulas": [{"formula": "La2RhPd", "space_group": "C2/m", "share_of_atoms": 0.4, "formation_energy_eV_per_atom": -0.835, "structure_is_by_analogy": true}, {"formula": "LaPdZn", "space_group": "Pnma", "share_of_atoms": 0.3, "formation_energy_eV_per_atom": -0.723, "structure_is_from": "the Materials Project"}, {"formula": "LaRhZn", "space_group": "Pnma", "share_of_atoms": 0.3, "formation_energy_eV_per_atom": -0.704, "structure_is_from": "the Materials Project"}], "energy_above_that_mixture_meV_per_atom": 44}, "notes_on_the_results": {"notes": ["The formation energy is relative to double hcp La, fcc Rh, fcc Pd (ferromagnetic in r²SCAN, unlike the real metal; the moments lower that metal by about 10 meV per Pd atom) and hcp Zn.", "No lower state came from starting with parallel or opposed spins."]}, "run_times": {"relaxation_and_ground_state": ["The learned potential PET-MAD, first guess at the structure, which DFT may not use (10 atoms): 9 s on 4 vCPUs (AMD EPYC).", "r²SCAN single point, 3 runs (10 atoms): from 17 s (160 k-points, light settings) to 23 s (48 k-points, spin-polarised) on 4 vCPUs (AMD EPYC), summing to 58 s.", "r²SCAN single point, 9 runs: from 11 s (10 atoms, 144 k-points, spin-polarised, light settings) to 22 s (20 atoms, 72 k-points, spin-polarised, light settings) on 16 vCPUs (AMD EPYC), summing to 2.2 min.", "r²SCAN relaxation (10 atoms, 168 k-points, 7 steps): 23 s on 16 vCPUs (AMD EPYC).", "r²SCAN single point with band energies (10 atoms, 192 k-points, bands at 274 k-points): 19 s on 16 vCPUs (AMD EPYC).", "Together these used 51 vCPU-minutes."]}}